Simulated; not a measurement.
{"formula": "YCo4Ga", "space_group": "P6/mmm", "property": "Bader charges", "method": {"name": "r²SCAN, with Bader's analysis of the density", "program": "our DFT code", "known_error": "In our tests on over 100 crystals, our DFT code's and VASP's mean charges of an element differed by 0.01 e in the median, and by about 0.3 e at most, in perchlorates, where our DFT code's match a calculation with all the electrons."}, "notes": ["A Bader charge is not an oxidation state: in a salt it's usually smaller, and in an alloy it also counts how the atoms share the space.", "Our own script averages the atoms' charges, and gives any maximum of the density on a bond between two like atoms of a non-metal or metalloid to those atoms.", "Electrons between the atoms, as in an electride, count as an atom's unless the density has a maximum there.", "The remaining notes are on the crystal's structure and ground state.", "r²SCAN puts the magnetic metals Cr, Fe and Co too low in energy beside many of their compounds, so one that has been made can seem unstable, most of all where that element is among its competing phases.", "r²SCAN can give a metal moments that are too large, or that the real one lacks, and can choose the wrong order."], "values": {"mean_charges_e": {"Y": 1.68, "Co": -0.36, "Ga": -0.25}, "mean_basin_volumes_Å3": {"Y": 14.6, "Co": 13.9, "Ga": 16.0}}, "structure": {"cell": {"a": 8.658, "c": 3.973}, "sites": [["Y", "1a", 0, 0, 0], ["Y", "2c", "1/3", "2/3", 0], ["Co", "6j", 0.3177, 0, 0], ["Co", "6m", 0.1635, 0.327, 0.5], ["Ga", "3g", 0.5, 0, 0.5]], "relaxed_in": "r²SCAN", "starting_structure": "a guess, made by putting other elements into another crystal's structure, and relaxing or resizing it with learned potentials"}, "ground_state": {"method": "r²SCAN", "program": "our DFT code", "energy_above_hull_meV_per_atom": 23, "magnetic_order": "antiferromagnetic"}, "run_times": {"this_property": ["Our DFT code, r²SCAN single point with Bader charges (36 atoms, 234 k-points, spin-polarised): 3.4 min on 16 vCPUs (AMD EPYC)."]}}